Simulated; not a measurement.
{"formula": "Mg(ClO2)2·6H2O", "space_group": "P4_2/nmc", "property": "band gap", "method": {"name": "HSE06, without phonons or spin–orbit coupling, but for the values that name the coupling", "program": "dft", "known_error": "In our tests on crystals of molecules or rare-gas atoms, HSE06's gap was 2 to 4.6 eV narrower than our G₀W₀'s and 3.8 narrower than one measured band gap, though 0.3 above one edge of absorption."}, "structure": {"origin_choice": 2, "cell": {"a": 7.392, "c": 9.668}, "sites": [["Mg", "2a", 0.75, 0.25, 0.75], ["H", "8g", 0.25, 0.6408, 0.5163], ["H", "16h", 0.0563, 0.0559, 0.1934], ["Cl", "4d", 0.25, 0.25, -0.0007], ["O", "4c", 0.75, 0.25, 0.5398], ["O", "8f", 0.0542, 0.9458, 0.25], ["O", "8g", 0.25, 0.0774, 0.5956]], "relaxed_in": "r²SCAN+rVV10", "starting_structure": "a calculated one from the Materials Project"}, "values": {"band_gap_eV": 5.12, "gap_type": "direct", "valence_top_at": "Γ", "conduction_bottom_at": "Γ", "least_direct_gap_eV": 5.12, "band_gap_with_spin_orbit_eV": 5.12}, "ground_state": {"method": "r²SCAN+rVV10", "program": "dft", "energy_above_hull_meV_per_atom": 91, "band_gap_eV": 3.71, "magnetic_order": "none"}, "notes_on_the_results": {"notes": ["The valence bands are as high at M, to within 0.01 eV.", "Spin–orbit coupling doesn't change the gap in r²SCAN on this structure, and so is taken not to change HSE06's."]}, "run_times": {"this_property": ["HSE06 single point with band energies (50 atoms, 18 k-points, bands at 5 k-points): 25 s on 16 vCPUs (Intel Xeon).", "r²SCAN single point (50 atoms, 3×3×3 k-mesh): 17 s on 4 vCPUs (AMD EPYC).", "r²SCAN single point (50 atoms, 72 k-points): 15 s on 16 vCPUs (Intel Xeon).", "r²SCAN single point with band energies, 2 runs (50 atoms, 3×3×3 k-mesh): 9 s (bands at 14 k-points) and 10 s (bands at 29 k-points) on 16 vCPUs (AMD EPYC).", "r²SCAN+SOC single point with band energies (50 atoms, 3×3×3 k-mesh, with a search for the band edges over many further k-points): 17 s on 16 vCPUs (AMD EPYC).", "Together these used 21 vCPU-minutes.", "Of these, the runs added for a study of the band edges with spin–orbit coupling (methods run: r²SCAN, r²SCAN+SOC) used 15 vCPU-minutes.", "A calculation may also rest on runs that weren't added for it."]}}